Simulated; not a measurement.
{"formula": "AgZnAl6", "space_group": "Amm2", "property": "plasma frequency and Fermi velocity", "method": {"name": "r²SCAN", "program": "The DFT code and BoltzTraP2 26.3.1", "known_error": "In our tests on 28 metals, its plasma frequencies missed the measured ones by 13% in the median and were mostly too high, most of all in the magnets Fe and FeSn, at 1.7 and 2.6 times the measured."}, "notes": ["BoltzTraP2 interpolated the bands from 4752 irreducible k-points. The sums over the Fermi surface are at 300 K, without spin–orbit coupling. The plasma frequency is Drude's, unscreened. All electrons are taken to have one mean free path λ, which isn't calculated. Correlations that make electrons heavier are left out."], "values": {"plasma_frequency_eV": 9.73, "rms_fermi_velocity_1e5_m_per_s": 13.0, "resistivity_times_mean_free_path_1e-16_ohm_m2": 7.14, "lowest_plasma_frequency_eV": 8.99, "highest_plasma_frequency_eV": 11.0, "resistivity_times_mean_free_path_along_best_axis_1e-16_ohm_m2": 5.65, "resistivity_times_mean_free_path_along_worst_axis_1e-16_ohm_m2": 8.29}, "structure": {"cell": {"a": 4.051, "b": 7.935, "c": 7.985}, "sites": [["Ag", "2a", 0, 0, 0], ["Zn", "2b", 0.5, 0, 0.2576], ["Al", "2a", 0, 0, 0.5006], ["Al", "2b", 0.5, 0, 0.7473], ["Al", "4d", 0, 0.2477, 0.2504], ["Al", "4e", 0.5, 0.248, 0.5003]], "relaxed_in": "r²SCAN", "starting_structure": "a calculated one from the Alexandria database"}, "ground_state": {"method": "r²SCAN", "program": "dft", "energy_above_hull_meV_per_atom": 58, "magnetic_order": "none"}, "notes_on_the_results": {"notes": ["The plasma frequency is 11.00 eV along a, 9.06 along b and 8.99 along c, with a root mean square of 9.73. On their own k-mesh, these sums have 0.35 states per eV and atom at the Fermi level.", "The resistivity times λ is 5.65 × 10⁻¹⁶ Ω m² along a, 8.16 along b and 8.29 along c, with a harmonic mean of 7.14."]}, "run_times": {"this_property": ["r²SCAN single point with band energies (8 atoms, 350 k-points, bands at 97 k-points): 9 s on 4 vCPUs (AMD EPYC).", "r²SCAN single point with band energies, 11 runs (8 atoms, 350 k-points): from 5 s (bands at 258 k-points) to 21 s (bands at 1,584 k-points) on 16 vCPUs (AMD EPYC), summing to 2.3 min.", "BoltzTraP2, band interpolation and Boltzmann transport, 4 runs (8 atoms, 8 bands): from 16 s (625 irreducible k-points) to 22 s (1,782 irreducible k-points) on 4 vCPUs (AMD EPYC), summing to 76 s.", "BoltzTraP2, band interpolation and Boltzmann transport (8 atoms, 8 bands, 4,752 irreducible k-points): 95 s on 32 vCPUs (AMD EPYC).", "Together these used 94 vCPU-minutes."]}}